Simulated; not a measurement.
{"film": "amorphous In–Ga–Zn oxide (In:Ga:Zn = 2:3:1)", "defect": "one added O", "series": "Added O atoms in amorphous In–Ga–Zn oxide (In:Ga:Zn = 2:3:1), from site to site", "method": "Plane-wave PAW DFT in our DFT code, at the one k-point (¼, ¼, ¼) and at the film's own fixed lattice. r²SCAN found the structures, with the middle of a smooth cutoff at 330 eV in the searches and then at 540 eV. HSE06, DD-PBE0 and HISS are single points at those structures, at 510 eV. DD-PBE0 has 1/ε∞ = 0.282 of exact exchange, by the film's calculated ε∞, and HISS is a double range-separated hybrid. An even number of electrons was relaxed without spin, and then tested for a lower magnetic state in r²SCAN, but in the hybrids only at a peroxide's saddles with a narrow gap. \"HSE06, relaxed\" is no single point, but has each structure converged again in HSE06. At each charge DFT relaxed starting structures about the site. Where a first round of those gave a form of the wanted sort, with an even number of electrons, a learned potential proposed more. The lowest form of that sort was taken, which needn't be the lowest in the cell. Where hops were searched, it then settled, step by step, into any lower minimum that it reaches with its charge kept, either over less than 0.2 eV or, if that minimum is no hop away, by a way no higher than its lowest hop. The film wasn't annealed about it. At −2 the added O is an oxide ion like the rest, and is taken to be the one that is left over when all O are matched to the perfect film's sites by the least movement. At 0 two O are bonded, as a peroxide. The first starts lay within about 3.5 Å of the chosen O, and were followed wherever they relaxed to. The charge −1, which has one hole within 4.2 Å of the added O, was searched from their forms. A single hole counts as trapped if two atoms have at least 0.45 of its spin in r²SCAN, by Hirshfeld's moments. r²SCAN tends to spread a hole, and to distort the film too little about it. It may find none where a hybrid would, and the hybrids' single points may bind one too weakly. That, or a missed form, would make the correlation energy U too low. So a hole was also relaxed in HSE06 directly, with the metals pushed back from one O near the defect, and the spin set there. It began from r²SCAN's lowest minimum, or from the form with no hole, and r²SCAN's starts may include its result. In \"HSE06, relaxed\", levels and comparisons between sites take the lower of the two forms, unless that hole went over 4.2 Å away. Where it's over 0.1 eV the lower, those comparisons leave out the other methods' values that involve this charge, as a film's means always do. They leave out those values in every method where HSE06's hole didn't stay at the defect, and r²SCAN's lies over 0.2 eV above one that spread or went elsewhere. A formation energy has the Fermi level at the same method's conduction edge, counts O from ½O₂ at rest, and has Kumagai and Oba's correction for a charge's images. A level (q/q′) is the Fermi level at which those charges' lowest forms tie. Unless they say otherwise, levels are counted from the same method's conduction edge in the perfect cell, with its atoms at rest, so a positive one is in the band. The valence edge is that cell's highest filled level, and a level under it means that the holes would rather be in the band. Two charges' forms may lie at different places, and what is calculated from both then includes the energy of that move. The edges are from a 2×2×2 mesh through Γ. Electrons that spread over more than a quarter of the atoms are the band's, and give no value. Atoms' charges and spins, lengths and harmonic wavenumbers are r²SCAN's, the last with all but the defect's own atoms held. A free energy adds the ideal gases, those atoms' modes and an O₂'s spin states, less the chosen O's three modes for each O of the film that those atoms include or replace, and no other change in the film's vibrations or edges. To see whether the glass itself had relaxed, each of r²SCAN's forms was undone and relaxed, which can miss a gain. A form one hop away wasn't, and may include one. It's the end of a hop that was recorded, and others may end lower. In, Ga and Zn count as bonded to O, F or N within 2.65, 2.35 and 2.5 Å, and to Cl within 0.35 more. Two anions are bonded within 2.1 Å, or 2.3 with Cl. A metal's count of O leaves out an added O₂. Its bond to O is broken or made if it passes that length by 0.15 Å on both sides. Coordinates are in Å from the middle of the defect's anions, or from the O that has most of a lone hole, as are a form's distances to the chosen site and to other forms. The film's change leaves out any atom that is added or taken out, with its bonds.", "film's_making": "The film is modelled by 8 cubic, periodic and stoichiometric cells of 174 atoms, with no surface and no hydrogen of their own. A learned potential cooled each from a melt, at 10 K/ps from 1,900 to 700 K, at no pressure. r²SCAN relaxed the cells to zero pressure, though a cube keeps a shear stress of about 1 GPa, and aged them: it put a vacancy (neutral, and +2) or a proton at each O, or a hydride beside each metal atom, relaxed, undid that and relaxed again, and kept any form that was over 0.04 eV lower with no O–O or metal–metal bond. A wider search can still find lower ones. A sputtered or ALD film isn't made so, and its structure may differ.", "known_errors": "At 30 sites of ten such defects in three compositions, r²SCAN's search was repeated with up to twice the starts and other random shakes. Of their 55 forms, 51 kept their energy within 0.05 eV. The other four differed by 0.3 to 0.5 eV (20 to 35% of r²SCAN's mean gap), two each way, so a search can miss a lower form. In cells four times as large, relaxed again in r²SCAN at the lower cutoff and with no new search, 55 formation energies moved by 0.13 eV, and 39 levels by 0.12 (root mean squares; both about 9% of that gap). Those of charged added O, of two holes and of two trapped electrons moved by up to 0.5. At the same structures, 16 r²SCAN levels differed in VASP by 0.04 eV, and 47 formation energies by 0.08 (root mean squares; 3 and 6% of that gap). From each method's conduction edge, 27 two-electron levels of added O, and of N, F or Cl in an O's place, lay on average 0.60 eV higher in r²SCAN than in the RPA with G₀W₀'s edge, and 0.42 higher in HSE06 (20 and 14% of G₀W₀'s gap). DD-PBE0's and HISS's differed from the RPA's by 2 and 4% of it (root mean squares).", "lab_check": "No energy or level of this defect in an amorphous film was compared with a measurement, so those and their trends with composition are unchecked. We found no sound measured energy of a peroxide of In, Ga or Zn. In crystals, the enthalpies of making Li₂O₂, SrO₂ and BaO₂ from their metals' oxides and O₂ were compared with measured ones, at 298 K and with r²SCAN's harmonic modes. HSE06's were too high by 0.29 eV for each added O (a root mean square; 49% of their size), which misses our bar of 0.2 eV, DD-PBE0's by 49%, HISS's by 41% and r²SCAN's by 27%. HSE06's changes between metals were off by 17% of the measured changes, within our bar of 50%. HSE06's gap of amorphous InGaZnO₄ is 21% under measured ones, and DD-PBE0's and HISS's are 8 to 9% over.", "cell": {"atoms": "In24 Ga36 Zn12 O102", "side_Å": 12.98, "film's_density_g/cm³": 5.81}, "site": "cell 7, site 124, an O that was chosen at random, apart from its cell's others", "cell's_gap_eV": {"r²SCAN": 1.61, "HSE06": 2.69, "DD-PBE0": 3.7, "HISS": 3.66, "HSE06, relaxed": 2.75}, "calculated_static_permittivity_in_the_correction": 12.9, "charges": [{"charge": "0", "starting_structures": "51", "it_is": "a peroxide ion", "bonds": ["O–O at 1.494 Å"], "its_anions": [{"atom": "O", "its_metals_(and_how_many_O_each_has)": "In at 2.16 Å (6 O), In at 2.26 Å (5 O)", "Bader_charge_e": -0.69}, {"atom": "O", "its_metals_(and_how_many_O_each_has)": "In at 2.16 Å (6 O), In at 2.24 Å (6 O)", "Bader_charge_e": -0.76}], "from_the_chosen_site_Å": 3.02, "film's_change": {"furthest_move": "O by 0.59 Å", "move_over_0.5_Å": "1 O"}, "atoms_within_3.5_Å_xyz": "O -0.04 -0.27 -0.70; O 0.04 0.27 0.70; In 1.94 0.39 -1.25; In -1.62 -1.72 0.04; In -0.52 2.34 0.39; In 1.20 -1.06 2.06; O 0.06 -2.46 1.00; O 0.56 2.38 -1.42; O 2.69 -0.86 0.37; O -2.86 -0.56 1.31; O -2.45 2.03 -0.39; O -2.58 -1.00 -1.65; Zn -1.81 0.32 2.65; O 0.02 0.10 3.36; O 1.04 2.74 1.78; Ga -2.94 0.80 -1.67", "its_own_atoms'_wavenumbers_cm⁻¹": [874, 504, 438, 270, 222, 202], "formation_energy_eV": {"r²SCAN": 0.9, "HSE06": 1.1, "DD-PBE0": 1.08, "HISS": 1.01, "HSE06, relaxed": 1.11}, "to_add_for_a_free_energy_eV": {"against": "0.2 bar of O₂"}}, {"charge": "−1", "starting_structures": "8, of which 3 shared their charge with a band, or had no bond to hold it", "its_anions": [{"atom": "O", "its_metals_(and_how_many_O_each_has)": "Ga at 1.91 Å (5 O), Ga at 1.99 Å (5 O), In at 2.29 Å (6 O)", "Bader_charge_e": -1.11, "spin": 0.37}], "atoms_with_at_least_0.1_of_the_hole's_spin": [{"atom": "O", "its_metals_(and_how_many_O_each_has)": "Zn at 1.99 Å (4 O), In at 2.13 Å (5 O), In at 2.20 Å (6 O)", "Bader_charge_e": -0.97, "spin": 0.5, "is_the_defect's_own_atom": false}, {"atom": "O", "its_metals_(and_how_many_O_each_has)": "Ga at 1.91 Å (5 O), Ga at 1.99 Å (5 O), In at 2.29 Å (6 O)", "Bader_charge_e": -1.11, "spin": 0.37, "from_the_first_Å": 2.29, "is_the_defect's_own_atom": true}], "from_the_chosen_site_Å": 5.24, "film's_change": {"furthest_move": "Ga by 0.57 Å", "move_over_0.5_Å": "1 Ga", "bonds_broken": "1 Ga–O"}, "atoms_within_3.5_Å_xyz": "O 0.00 0.00 0.00; Ga -1.65 0.45 0.84; Ga 1.46 -0.67 1.19; In -0.63 -1.25 -1.81; O 0.00 0.83 -2.13; O -2.38 -0.89 -0.66; O 2.52 0.72 0.46; O 0.56 -2.32 1.21; In 1.76 1.60 -1.23; O 1.27 -2.26 -1.42; O 0.98 -0.03 2.80; O -1.13 1.81 2.10; O -2.43 1.85 -0.29; O -2.21 -1.02 1.97; Zn -1.23 2.38 -1.82; O -0.01 3.42 -0.61; Zn 0.67 1.82 2.89", "formation_energy_eV": {"r²SCAN": -0.37, "HSE06": -0.16, "DD-PBE0": -0.61, "HISS": -0.64, "HSE06, relaxed": -0.24}, "of_which_the_images'_correction_in_r²SCAN_eV": 0.1, "the_hole_as_it_relaxed_in_HSE06_directly,_with_that_method's_lengths_and_spins": {"its_anions": [{"atom": "O", "its_metals_(and_how_many_O_each_has)": "Ga at 1.90 Å (5 O), Ga at 2.00 Å (5 O), In at 2.27 Å (6 O)", "spin": 0.38}], "atoms_with_at_least_0.1_of_the_hole's_spin": [{"atom": "O", "its_metals_(and_how_many_O_each_has)": "Zn at 2.02 Å (4 O), In at 2.11 Å (4 O), In at 2.23 Å (6 O)", "spin": 0.56, "is_the_defect's_own_atom": false}, {"atom": "O", "its_metals_(and_how_many_O_each_has)": "Ga at 1.90 Å (5 O), Ga at 2.00 Å (5 O), In at 2.27 Å (6 O)", "spin": 0.38, "from_the_first_Å": 2.22, "is_the_defect's_own_atom": true}], "from_the_chosen_site_Å": 5.28, "from_the_other_charges'_forms_Å": {"0": 7.9, "−2": 0.1}, "film's_change": {"furthest_move": "O by 0.60 Å", "move_over_0.5_Å": "1 O and 1 Ga", "bonds_broken": "1 In–O and 1 Ga–O"}, "formation_energy_eV": {"HSE06, relaxed": -0.24}}}, {"charge": "−2", "starting_structures": "39", "it_is": "an oxide ion", "its_anions": [{"atom": "O", "its_metals_(and_how_many_O_each_has)": "Ga at 1.88 Å (5 O), Ga at 1.93 Å (5 O), In at 2.29 Å (6 O), In at 2.44 Å (6 O)", "Bader_charge_e": -1.33}], "from_the_chosen_site_Å": 5.15, "film's_change": {"furthest_move": "O by 0.71 Å", "move_over_0.5_Å": "1 O and 1 Ga", "bonds_broken": "1 Ga–O"}, "atoms_within_3.5_Å_xyz": "O 0.00 0.00 0.00; Ga -1.66 0.37 0.80; Ga 1.37 -0.69 1.17; In -0.65 -1.18 -1.86; In 1.54 1.39 -1.29; O 2.49 0.65 0.39; O -0.07 0.75 -2.55; O -2.42 -0.93 -0.68; O 0.52 -2.39 1.23; O -1.19 1.73 2.09; O 1.22 -2.30 -1.45; O 1.07 -0.06 2.84; O -2.47 1.80 -0.34; O -2.24 -1.10 1.95; Zn -1.25 2.21 -1.92; O -0.09 3.31 -0.68; Zn 0.61 1.76 2.88", "its_own_atoms'_wavenumbers_cm⁻¹": [600, 471, 334], "highest_filled_Kohn–Sham_level,_where_it's_over_the_valence_edge_and_lies_at_the_defect,_from_the_conduction_edge_eV": {"r²SCAN": -0.97, "HSE06": -2.09, "DD-PBE0": -3.11, "HISS": -3.05, "HSE06, relaxed": -2.19}, "formation_energy_eV": {"r²SCAN": -1.51, "HSE06": -1.66, "DD-PBE0": -2.55, "HISS": -2.66, "HSE06, relaxed": -1.77}, "of_which_the_images'_correction_in_r²SCAN_eV": 0.41, "to_add_for_a_free_energy_eV": {"against": "0.2 bar of O₂", "100 °C": 0.4}}], "between_the_charges'_forms_in_r²SCAN_Å": {"0 and −1": 7.9, "0 and −2": 8.0, "−1 and −2": 0.1}, "levels_from_the_conduction_edge_eV": {"(0/−2)": {"r²SCAN": -1.21, "HSE06": -1.38, "DD-PBE0": -1.82, "HISS": -1.84, "HSE06, relaxed": -1.44}, "(0/−1)": {"r²SCAN": -1.28, "HSE06": -1.26, "DD-PBE0": -1.69, "HISS": -1.65, "HSE06, relaxed": -1.35}, "(−1/−2)": {"r²SCAN": -1.14, "HSE06": -1.5, "DD-PBE0": -1.95, "HISS": -2.02, "HSE06, relaxed": -1.53}}, "those_levels_over_the_valence_edge_eV": {"(0/−2)": {"r²SCAN": 0.41, "HSE06": 1.31, "DD-PBE0": 1.88, "HISS": 1.82, "HSE06, relaxed": 1.31}, "(0/−1)": {"r²SCAN": 0.34, "HSE06": 1.43, "DD-PBE0": 2.01, "HISS": 2.0, "HSE06, relaxed": 1.4}, "(−1/−2)": {"r²SCAN": 0.48, "HSE06": 1.19, "DD-PBE0": 1.75, "HISS": 1.64, "HSE06, relaxed": 1.22}}, "correlation_energy_U,_the_second_electron's_level_less_the_first's_eV": {"r²SCAN": 0.14, "HSE06": -0.24, "DD-PBE0": -0.26, "HISS": -0.37, "HSE06, relaxed": -0.17}, "stablest_of_these_charges_at_the_conduction_edge,_before_any_hop": {"r²SCAN": "−2", "HSE06": "−2", "DD-PBE0": "−2", "HISS": "−2", "HSE06, relaxed": "−2"}, "those_methods_agree_on_it": true, "notes": ["HSE06's relaxation of the perfect film moved an atom by 0.5 Å, so its formation energies may include a change of the film's own."], "note_on_the_runs": "A run of rough relaxations has up to four, with the time of all and the steps of the longest.", "run_times": ["rough r²SCAN relaxations of a search, in our DFT code, 35 runs (174 to 175 atoms): 113 to 1,548 s each on 4 vCPUs (AMD EPYC, Intel Xeon).", "relaxations with a learned potential, and not DFT, 2 runs (175 atoms): 6 to 8 s each on one shared H100.", "r²SCAN relaxation and single point, in our DFT code, 3 runs (175 atoms): 227 to 760 s each on 8 vCPUs (AMD EPYC, Intel Xeon).", "single points in HSE06, DD-PBE0, HISS, with the search for lower states, in our DFT code, 3 runs (175 atoms): 40 to 116 s each on one H100.", "HSE06 relaxation and single point, in our DFT code, 4 runs (175 atoms): 23 to 53 s each on one H100.", "r²SCAN force constants by finite differences, in our DFT code, 3 runs (174 to 175 atoms): 198 to 402 s each on 8 vCPUs (AMD EPYC).", "the molecule O₂ in each method, in our DFT code (2 atoms): 42 s on one H200.", "rough r²SCAN relaxations of a search, in our DFT code (174 atoms): 10 s on one H200.", "r²SCAN relaxation and single point, in our DFT code (174 atoms): 14 s on one H200.", "single points in HSE06, DD-PBE0, HISS, with the search for lower states, in our DFT code (174 atoms): 54 s on one H200.", "HSE06 relaxation and single point, in our DFT code (174 atoms): 26 s on one H200.", "single points in r²SCAN, HSE06, DD-PBE0, HISS, with the search for lower states, in our DFT code (174 atoms): 125 s on one H200.", "single points in HSE06, with the search for lower states, in our DFT code (174 atoms): 35 s on one H200."]}